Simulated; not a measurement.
{"formula": "SrPd2Bi", "space_group": "R-3m", "property": "optical response and colour of a metal", "method": {"name": "r²SCAN+rVV10", "program": "dft", "known_error": "In our tests on 21 metals, its reflectance near 633 nm missed the measured one by 4 percentage points in the median, but by 19 to 28 in copper, TiN and AuAl₂, and in an earlier test by 38 in VN."}, "notes": ["The spectrum is that of independent particles, without local fields or spin–orbit coupling. The free electrons' damping isn't calculated, but taken as 0.1 eV. The transitions between bands are smeared by 0.1 eV, and their lifetimes, which would smooth peaks and dips, are left out.", "A reflectance is a flat surface's at normal incidence, and the colour is that of its mirror reflection in daylight. They and ε are means over polarisations. The film is free-standing and has that mean ε, and the sunlight is AM1.5G. The sphere is far smaller than the wavelength, and a value for a range is a mean over photon energy. The dip is the lowest clear local minimum from 390 to 750 nm, and its place is only rough.", "The lowest plasmon is taken as the first energy at which ε₁ rises through zero with an ε₂ under 2, or under 5 if that zero is sharp. The strongest peak of energy loss can lie far higher. Over 8 eV ε₁ often grazes zero, so the plasmon can be many eV wide, and another zero could have counted. Its energy hasn't been tested against measurement."], "caution": "The crystal's structure or ground state is in some doubt; see the notes after the results.", "values": {"unscreened_plasma_energy_of_free_electrons_eV": 4.57, "least_unscreened_plasma_energy_over_polarisations_eV": 1.96, "polarisation_of_plasmon_and_onset": "across c", "lowest_plasmon_eV": 10.37, "interband_onset_eV": null, "reflectance_percent": {"450 nm": 31, "550 nm": 48, "633 nm": 55, "650 nm": 56}, "permittivity_at_633_nm": {"ε1": -4.8, "ε2": 12}, "dip_in_reflectance": {"wavelength_nm": 420, "reflectance_percent": 31}, "interband_ε2": {"0.5 eV": 19, "0.75 eV": 10, "1 eV": 21, "1.25 eV": 19, "1.5 eV": 16, "2 eV": 11, "3 eV": 7.1, "5 eV": 5.5}, "plasmonic_quality_−ε1/ε2_at_633_nm": 0.41, "colour_CIELAB": {"L*": 74, "a*": 3, "b*": 19, "C*": 19}, "sunlight_absorbed_by_an_opaque_piece_percent": 47, "daylight_through_a_10_nm_film_percent": 48, "width_of_hyperbolic_range_eV": 0.29, "absorption_of_a_small_sphere_in_water_um2_per_um3": {"400 to 700 nm": 26, "700 to 1350 nm": 5.9}, "mean_interband_ε2_from_800_to_2500_nm": 17}, "structure": {"cell": {"a": 4.718, "c": 15.21}, "sites": [["Sr", "3a", 0, 0, 0], ["Pd", "6c", 0, 0, 0.2008], ["Bi", "3b", 0, 0, 0.5]], "relaxed_in": "r²SCAN+rVV10", "starting_structure": "a calculated one from the Alexandria database"}, "ground_state": {"method": "r²SCAN+rVV10", "program": "dft", "energy_above_hull_meV_per_atom": 73, "magnetic_order": "none"}, "notes_on_the_results": {"notes": ["The free electrons' plasma energy is 4.57 eV (5.4 across c and 2.0 along c). The plasmon is given for light polarised across c, where the crystal conducts best. That polarisation's ε₁ first rises through zero at 2.61 eV, but with an ε₂ of 5.6 that is too damped to count as a plasmon. The lowest zero that is sharp, or has little loss, is the plasmon at 10.37 eV.", "Up to 8 eV, the mean ε₂ of the transitions between bands has local peaks of 19 at 0.5 eV, 21 at 1.1 eV and 8.1 at 3.9 eV. For light polarised across c, the ε₂ of the transitions between bands is already over 1 at 0.3 eV, the lowest energy that is looked at, so no onset is given. A clear window, in which it stays under 1 just above the plasmon, is looked for only where the plasmon lies under 5 eV.", "At 633 nm, depending on the polarisation, it reflects 58% across c and 50% along c, a contrast of 8 points.", "Between 0.5 and 5 eV, a small sphere of it in water absorbs with its most prominent peak at 2.39 eV, where its cross-section for each volume is 36 μm² per μm³ and ε is −2.5 + 5.7i for the polarisation that absorbs most. By 5 eV that cross-section has risen further, to 59. The sphere's plasmon needs ε₁ near −3.5 and a small ε₂.", "From 0.52 eV to 0.81 eV the crystal is hyperbolic: ε₁ is negative for one polarisation and positive for another, and in both larger in size than ε₂. The loss matters least at 0.68 eV, where ε is −46 + 25i across c and 12 + 2.6i along c. Its lower end is set by the positive ε₁, and just beyond it ε is 4.1 + 4.4i along c. Its upper end is set by the negative ε₁, and just beyond it ε is −20 + 21i across c.", "The remaining notes are on the crystal's structure and ground state.", "The crystal lies 73 meV per atom above another structure of this formula, one built by analogy with a form of SrPd₂Ge, in space group Pna2_1."]}, "run_times": {"this_property": ["r²SCAN+rVV10 single point with independent-particle optics (4 atoms, 675 k-points, 74 bands, k·p interpolation between the k-points): 28 s on 4 vCPUs (AMD EPYC)."]}}